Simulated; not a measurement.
{"formula": "C8H16CuN2O5", "space_group": "Pmmn", "property": "phonon spectrum", "method": {"name": "harmonic phonons by finite displacements in r²SCAN+rVV10", "program": "Our DFT code for the forces and phonopy 4.13 for the interpolation, with our own scripts for the force constants and sums", "known_error": "In our tests of r²SCAN, 11 of 136 crystals with a measured structure had an imaginary mode, and in 7 crystals whose lowest mode was at 20i to 73i cm⁻¹, VASP's lay within 9 cm⁻¹ of it."}, "notes": ["The force constants are from frozen waves at 8 distinct wavevectors, on a superlattice that is at least 12 Å across.", "Its magnetic state has less symmetry than its space group, as has any distortion that comes with it, which can split modes, and where it makes two kinds of one named point, the softer is listed.", "The LO–TO splitting is from Born charges and ε∞ found by perturbation theory in our DFT code with PBEsol+U, on the crystal as relaxed in PBEsol+U, with a U of 7 eV on Cu, so the longitudinal modes and the highest frequency are less sure than the rest.", "The optical frequencies at Γ are without the shift of the longitudinal modes.", "The zone's boundary is listed only where a wave doubles the cell.", "The dispersion's lines are in the reciprocal axes of the conventional cell, and run from Γ up to the wave that doubles the primitive cell. A point with * is interpolated, which is least sure for the lowest branches, and can make a real mode imaginary. At ζ = 0 the longitudinal modes have their shift for that direction. The moments make some equivalent directions unlike. Each line is only one of those, and its indices don't say which. Only the lowest and the highest modes are listed, and … stands for the rest.", "A negative frequency is an imaginary one.", "Wavevectors q are in the reciprocal axes of the conventional cell.", "The remaining notes are on the crystal's structure and ground state.", "r²SCAN binds monovalent Cu in oxides too weakly against divalent Cu and the metal, by about 0.1 eV for each Cu atom in our test against measurement. So it makes Cu₂O unstable against CuO and Cu, though the real one is stable.", "Without a U, the gap in r²SCAN+rVV10 of a compound with moments on an open d shell can be several times too narrow.", "r²SCAN+rVV10 can choose the wrong magnetic order, or give one to a crystal that really has none."], "caution": "Some of these results are doubtful; see the notes after them.", "structure": {"origin_choice": 2, "cell": {"a": 6.731, "b": 11.787, "c": 6.244}, "sites": [["N", "4f", 0.5583, 0.25, 0.1601], ["H", "4e", 0.25, 0.1833, 0.7184], ["H", "4e", 0.25, 0.5644, 0.3576], ["H", "8g", 0.0731, 0.6497, 0.1134], ["H", "8g", 0.0807, 0.5732, 0.8707], ["H", "8g", 0.0749, 0.6751, 0.5381], ["Cu", "2a", 0.25, 0.25, 0.1666], ["C", "4e", 0.25, 0.0282, 0.3859], ["C", "4f", 0.6348, 0.25, 0.3821], ["C", "8g", 0.1353, 0.6483, 0.9523], ["O", "2a", 0.25, 0.25, 0.8126], ["O", "4e", 0.25, 0.0613, 0.5744], ["O", "4e", 0.25, 0.0855, 0.2143]], "relaxed_in": "r²SCAN+rVV10", "starting_structure": "a measured one from the Crystallography Open Database"}, "values": {"has_imaginary_modes": true, "most_imaginary_frequency_cm-1": -118, "most_imaginary_at": "Γ", "highest_frequency_cm-1": 3413, "optical_frequencies_at_gamma_cm-1": [-118, -102, 42, 45, 51, 52, 57, 67, 68, 69, 86, 90, 93, 96, 108, 114, 115, 143, 146, 149, 164, 164, 171, 173, 174, 174, 180, 183, 187, 188, 200, 228, 237, 268, 273, 273, 275, 283, 286, 287, 298, 303, 305, 333, 335, 336, 338, 346, 348, 387, 394, 427, 430, 436, 437, 572, 576, 582, 582, 658, 658, 696, 697, 738, 740, 749, 749, 751, 753, 758, 759, 808, 809, 810, 810, 816, 816, 832, 832, 843, 847, 919, 919, 957, 958, 1003, 1007, 1013, 1015, 1017, 1018, 1024, 1026, 1027, 1027, 1039, 1039, 1040, 1041, 1057, 1058, 1067, 1069, 1184, 1184, 1190, 1190, 1214, 1214, 1267, 1267, 1320, 1323, 1331, 1332, 1334, 1334, 1339, 1340, 1341, 1345, 1346, 1346, 1347, 1352, 1354, 1356, 1358, 1364, 1370, 1379, 1386, 1387, 1399, 1400, 1423, 1423, 1426, 1426, 1472, 1472, 1473, 1479, 1482, 1483, 1484, 1485, 1487, 1494, 1499, 1505, 1617, 1619, 1635, 1637, 1664, 1665, 2937, 2938, 2939, 2946, 3051, 3051, 3055, 3055, 3072, 3073, 3074, 3075, 3076, 3076, 3077, 3079, 3099, 3099, 3111, 3111, 3153, 3154, 3155, 3155, 3166, 3166, 3167, 3168, 3379, 3382, 3393, 3404], "highest_longitudinal_frequency_at_gamma_cm-1": 3413, "frequencies_at_zone_boundary_cm-1": {"q = (0, 1/2, 0)": [-110, -110, 29, 29, 42, 42, 46, 46, 53, 53, 56, 56, 80, 80, 95, 95, 102, 102, 113, 113, 144, 144, 163, 163, 164, 164, 174, 174, 179, 179, 183, 183, 190, 190, 241, 241, 263, 263, 274, 274, 288, 288, 295, 295, 304, 304, 334, 334, 337, 337, 347, 347, 395, 395, 428, 428, 436, 436, 574, 574, 582, 582, 658, 658, 697, 697, 740, 740, 749, 749, 754, 754, 758, 758, 809, 809, 809, 809, 816, 816, 833, 833, 845, 845, 919, 919, 958, 958, 1005, 1005, 1014, 1014, 1018, 1018, 1025, 1025, 1027, 1027, 1039, 1039, 1040, 1040, 1058, 1058, 1068, 1068, 1184, 1184, 1190, 1190, 1214, 1214, 1267, 1267, 1321, 1321, 1332, 1332, 1334, 1334, 1339, 1339, 1343, 1343, 1346, 1346, 1351, 1351, 1353, 1353, 1366, 1366, 1377, 1377, 1387, 1387, 1400, 1400, 1423, 1423, 1427, 1427, 1472, 1472, 1476, 1476, 1482, 1482, 1485, 1485, 1491, 1491, 1502, 1502, 1620, 1620, 1636, 1636, 1665, 1665, 2937, 2937, 2946, 2946, 3051, 3051, 3055, 3055, 3073, 3073, 3075, 3075, 3075, 3075, 3078, 3078, 3099, 3099, 3111, 3111, 3154, 3154, 3155, 3155, 3166, 3166, 3168, 3168, 3380, 3380, 3408, 3408], "q = (1/2, 0, 0)": [-108, -108, 40, 40, 42, 43, 59, 59, 61, 61, 68, 68, 89, 89, 93, 93, 109, 109, 112, 112, 131, 131, 153, 153, 157, 157, 182, 182, 184, 184, 195, 195, 210, 211, 222, 222, 248, 248, 280, 280, 284, 284, 296, 296, 303, 303, 330, 331, 347, 347, 352, 352, 396, 396, 425, 425, 432, 433, 575, 575, 582, 582, 664, 664, 697, 697, 743, 744, 748, 748, 754, 754, 754, 755, 815, 815, 815, 815, 816, 816, 831, 831, 847, 847, 916, 916, 953, 954, 1006, 1006, 1014, 1014, 1018, 1018, 1026, 1027, 1028, 1028, 1040, 1040, 1040, 1040, 1057, 1057, 1067, 1067, 1186, 1186, 1192, 1192, 1214, 1214, 1267, 1267, 1322, 1322, 1331, 1331, 1335, 1336, 1340, 1340, 1342, 1342, 1346, 1346, 1352, 1352, 1353, 1353, 1361, 1361, 1367, 1367, 1386, 1386, 1402, 1402, 1423, 1423, 1426, 1426, 1472, 1472, 1475, 1475, 1483, 1483, 1485, 1485, 1490, 1490, 1502, 1502, 1617, 1617, 1633, 1633, 1664, 1664, 2937, 2937, 2940, 2940, 3051, 3051, 3055, 3055, 3073, 3073, 3075, 3075, 3075, 3076, 3078, 3078, 3099, 3099, 3111, 3111, 3154, 3154, 3155, 3155, 3167, 3167, 3167, 3167, 3378, 3378, 3397, 3397], "q = (1/2, 1/2, 0)": [-108, -108, 42, 42, 42, 42, 64, 64, 65, 65, 74, 74, 80, 80, 95, 95, 100, 100, 116, 116, 130, 130, 153, 153, 159, 159, 180, 180, 185, 185, 195, 195, 211, 211, 222, 222, 252, 252, 272, 272, 285, 285, 300, 300, 302, 302, 330, 330, 347, 347, 351, 351, 396, 396, 425, 425, 433, 433, 575, 575, 582, 582, 664, 664, 697, 697, 742, 742, 748, 748, 754, 754, 755, 755, 815, 815, 815, 815, 816, 816, 832, 832, 847, 847, 916, 916, 954, 954, 1005, 1005, 1014, 1014, 1018, 1018, 1026, 1026, 1028, 1028, 1040, 1040, 1040, 1040, 1057, 1057, 1067, 1067, 1186, 1186, 1192, 1192, 1214, 1214, 1267, 1267, 1322, 1322, 1332, 1332, 1336, 1336, 1337, 1337, 1345, 1345, 1346, 1346, 1350, 1350, 1354, 1354, 1361, 1361, 1366, 1366, 1387, 1387, 1402, 1402, 1422, 1422, 1427, 1427, 1472, 1472, 1477, 1477, 1481, 1481, 1484, 1484, 1492, 1492, 1501, 1501, 1618, 1618, 1632, 1632, 1664, 1664, 2939, 2939, 2939, 2939, 3051, 3051, 3055, 3055, 3073, 3073, 3074, 3074, 3076, 3076, 3078, 3078, 3099, 3099, 3111, 3111, 3154, 3154, 3155, 3155, 3167, 3167, 3167, 3167, 3378, 3378, 3399, 3399], "q = (0, 0, 1/2)": [-96, -87, -8, 27, 36, 46, 54, 57, 57, 61, 62, 69, 76, 85, 94, 101, 103, 110, 115, 127, 128, 147, 154, 155, 160, 160, 164, 168, 171, 184, 187, 188, 198, 226, 227, 234, 265, 267, 273, 273, 287, 291, 292, 293, 313, 314, 328, 328, 331, 339, 343, 349, 389, 390, 424, 427, 434, 435, 571, 576, 581, 581, 658, 658, 695, 699, 739, 740, 749, 749, 751, 752, 758, 758, 809, 809, 810, 810, 815, 815, 832, 833, 843, 850, 921, 923, 956, 957, 1002, 1005, 1012, 1012, 1016, 1019, 1027, 1027, 1028, 1029, 1034, 1034, 1039, 1041, 1059, 1060, 1068, 1069, 1186, 1186, 1190, 1190, 1210, 1210, 1266, 1266, 1319, 1326, 1333, 1333, 1335, 1335, 1337, 1339, 1342, 1346, 1346, 1349, 1349, 1353, 1354, 1354, 1358, 1368, 1373, 1374, 1381, 1381, 1395, 1396, 1424, 1424, 1425, 1426, 1467, 1470, 1473, 1476, 1479, 1480, 1482, 1489, 1490, 1497, 1505, 1512, 1622, 1627, 1654, 1662, 1663, 1698, 2937, 2938, 2939, 2941, 3051, 3052, 3055, 3055, 3072, 3073, 3074, 3075, 3076, 3076, 3078, 3080, 3099, 3099, 3111, 3111, 3153, 3154, 3154, 3155, 3166, 3166, 3167, 3168, 3389, 3392, 3394, 3400], "q = (0, 1/2, 1/2)": [-92, -92, 19, 19, 46, 46, 55, 55, 63, 63, 67, 67, 80, 80, 97, 97, 104, 104, 120, 120, 136, 136, 151, 151, 161, 161, 174, 174, 178, 178, 184, 184, 208, 208, 233, 233, 269, 269, 272, 272, 291, 291, 291, 291, 314, 314, 329, 329, 334, 334, 346, 346, 390, 390, 426, 426, 434, 434, 574, 574, 581, 581, 658, 658, 698, 698, 740, 740, 749, 749, 751, 751, 758, 758, 808, 808, 810, 810, 815, 815, 832, 832, 846, 846, 922, 922, 957, 957, 1003, 1003, 1012, 1012, 1018, 1018, 1027, 1027, 1029, 1029, 1034, 1034, 1040, 1040, 1060, 1060, 1069, 1069, 1186, 1186, 1190, 1190, 1210, 1210, 1266, 1266, 1323, 1323, 1333, 1333, 1335, 1335, 1338, 1338, 1345, 1345, 1348, 1348, 1349, 1349, 1354, 1354, 1364, 1364, 1374, 1374, 1381, 1381, 1396, 1396, 1424, 1424, 1425, 1425, 1468, 1468, 1477, 1477, 1477, 1477, 1486, 1486, 1494, 1494, 1508, 1508, 1626, 1626, 1661, 1661, 1674, 1674, 2937, 2937, 2940, 2940, 3051, 3051, 3055, 3055, 3073, 3073, 3075, 3075, 3075, 3075, 3079, 3079, 3099, 3099, 3111, 3111, 3154, 3154, 3155, 3155, 3166, 3166, 3168, 3168, 3389, 3389, 3399, 3399], "q = (1/2, 0, 1/2)": [-91, -91, 45, 45, 48, 48, 62, 63, 77, 77, 77, 77, 80, 80, 93, 93, 106, 106, 107, 107, 131, 132, 152, 152, 161, 161, 181, 181, 182, 183, 193, 193, 204, 204, 234, 234, 246, 246, 273, 274, 290, 290, 295, 295, 314, 314, 330, 331, 345, 345, 347, 347, 394, 394, 422, 422, 431, 431, 573, 573, 583, 583, 664, 664, 698, 698, 739, 740, 748, 748, 752, 752, 753, 753, 808, 808, 813, 813, 813, 813, 840, 840, 846, 846, 919, 919, 952, 953, 1004, 1004, 1012, 1012, 1018, 1018, 1027, 1027, 1030, 1030, 1035, 1035, 1041, 1041, 1059, 1059, 1067, 1067, 1187, 1187, 1193, 1193, 1210, 1210, 1266, 1266, 1322, 1322, 1332, 1332, 1338, 1338, 1339, 1339, 1345, 1345, 1347, 1347, 1349, 1349, 1354, 1354, 1357, 1357, 1375, 1375, 1378, 1378, 1397, 1398, 1424, 1424, 1426, 1426, 1468, 1468, 1475, 1475, 1479, 1479, 1487, 1487, 1493, 1493, 1508, 1508, 1622, 1622, 1654, 1654, 1662, 1662, 2938, 2938, 2939, 2939, 3051, 3051, 3055, 3055, 3073, 3073, 3075, 3075, 3075, 3076, 3078, 3078, 3099, 3099, 3111, 3111, 3154, 3154, 3155, 3155, 3167, 3167, 3167, 3167, 3384, 3384, 3395, 3395], "q = (1/2, 1/2, 1/2)": [-90, -90, 46, 46, 49, 49, 64, 64, 72, 72, 76, 76, 86, 86, 98, 98, 104, 104, 115, 115, 120, 120, 156, 156, 157, 157, 180, 180, 184, 184, 193, 193, 204, 204, 233, 233, 248, 248, 275, 275, 289, 289, 295, 295, 314, 314, 330, 330, 345, 345, 348, 348, 395, 395, 422, 422, 431, 431, 573, 573, 583, 583, 664, 664, 698, 698, 740, 740, 748, 748, 752, 752, 753, 753, 808, 808, 813, 813, 813, 813, 840, 840, 846, 846, 919, 919, 953, 953, 1004, 1004, 1011, 1011, 1019, 1019, 1027, 1027, 1030, 1030, 1035, 1035, 1041, 1041, 1059, 1059, 1067, 1067, 1187, 1187, 1193, 1193, 1210, 1210, 1266, 1266, 1322, 1322, 1331, 1331, 1338, 1338, 1340, 1340, 1345, 1345, 1346, 1346, 1349, 1349, 1354, 1354, 1357, 1357, 1376, 1376, 1377, 1377, 1398, 1398, 1424, 1424, 1425, 1425, 1468, 1468, 1475, 1475, 1481, 1481, 1483, 1483, 1495, 1495, 1507, 1507, 1624, 1624, 1652, 1652, 1662, 1662, 2938, 2938, 2938, 2938, 3051, 3051, 3055, 3055, 3073, 3073, 3075, 3075, 3076, 3076, 3078, 3078, 3099, 3099, 3111, 3111, 3154, 3154, 3155, 3155, 3167, 3167, 3167, 3167, 3384, 3384, 3396, 3396]}, "dispersion_cm-1": {"(ζ, 0, 0)": {"ζ = 0": [-118, -102, 0, 0, 0, 45, 46, 51, 52, 57, 67, 68, 69, 86, 90, 93, 96, "…", 3168, 3379, 3382, 3393, 3404], "ζ = 1/4*": [-115, -104, 16, 29, 42, 46, 51, 55, 58, 66, 67, 80, 84, 92, 95, "…", 3168, 3379, 3380, 3395, 3401], "ζ = 1/2": [-109, -109, 40, 40, 43, 43, 59, 59, 61, 61, 68, 68, 89, 89, 93, 93, 109, 109, 112, "…", 3167, 3378, 3379, 3397, 3397]}, "(0, ζ, 0)": {"ζ = 0": [-118, -102, 0, 0, 0, 42, 45, 51, 52, 57, 68, 68, 69, 86, 90, 93, 96, "…", 3168, 3379, 3382, 3404, 3413], "ζ = 1/4*": [-116, -104, 15, 22, 28, 40, 44, 49, 54, 57, 60, 65, 73, 86, 91, "…", 3168, 3379, 3381, 3405, 3411], "ζ = 1/2": [-110, -110, 29, 29, 42, 42, 46, 46, 53, 53, 56, 56, 80, 80, 95, 95, 102, 102, 113, 113, 144, 144, 163, 163, 164, 164, 174, 174, 179, 179, "…", 3155, 3155, 3166, 3166, 3168, 3168, 3380, 3380, 3408, 3408]}, "(0, 0, ζ)": {"ζ = 0": [-118, -102, 0, 0, 0, 42, 45, 51, 52, 57, 67, 68, 69, 86, 90, 93, 96, "…", 3168, 3379, 3393, 3404, 3408], "ζ = 1/4*": [-108, -95, -7, 32, 37, 48, 52, 53, 56, 57, 57, 62, 66, 87, 95, "…", 3168, 3383, 3393, 3402, 3402], "ζ = 1/2": [-96, -87, -8, 27, 36, 46, 54, 57, 57, 61, 62, 69, 76, 85, 94, "…", 3168, 3389, 3392, 3394, 3400]}}, "density_of_states": {"bin_width_cm-1": 200, "percent_of_modes": [16, 11, 4, 6, 7, 11, 14, 9, 3, 0, 0, 0, 0, 0, 2, 12, 2, 0], "percent_imaginary": 1.0}, "mean_frequency_cm-1": null, "zero_point_energy_meV_per_atom": null, "vibrational_entropy_J_per_K_mol_atoms": null, "isochoric_heat_capacity_J_per_K_mol_atoms": null}, "ground_state": {"method": "r²SCAN+rVV10", "program": "our DFT code", "energy_above_hull_meV_per_atom": 181, "magnetic_order": "antiferromagnetic"}, "notes_on_the_results": {"notes": ["There are imaginary modes at 8 of the 8 wavevectors that were calculated. The lowest calculated mode is 118i cm⁻¹ at Γ. It has 53% of its kinetic energy on H and 44% on C. H moves furthest. So the crystal would distort at 0 K, unless zero-point motion prevents it. Heat can make such a structure stable, which harmonic phonons can't show.", "The sums over the modes don't count as values, since they need every mode to be real. With every imaginary mode, which is 1.0% of all, taken as a real one of the same size, the sums over the zone give a mean frequency of 1192 cm⁻¹, a zero-point energy of 221.6 meV per atom, and at 298 K an entropy of 10.4 and a heat capacity of 9.0 J/(K·mol of atoms). The lowest gap in the spectrum runs from 315 to 326 cm⁻¹.", "The forces are those of its calculated antiferromagnetic order at 0 K.", "The remaining notes are on the crystal's structure and ground state.", "Its volume ends 6% smaller than in the measured structure from which it began. The calculation leaves out thermal and zero-point expansion."]}, "run_times": {"this_property": ["Our DFT code, r²SCAN+rVV10 single point, 452 runs (spin-polarised): from 51 s (128 atoms, 32 k-points) to 9.9 min (256 atoms, 16 k-points) on 16 vCPUs, summing to 21 h.", "Our DFT code, PBEsol+U single point, 2 runs (128 atoms, 12 k-points, spin-polarised): 16 to 19 s each on 16 vCPUs.", "Our DFT code, PBEsol+U search for the lowest filling of the orbitals (128 atoms, 4 k-points, spin-polarised, light settings): 25 s on 16 vCPUs (AMD EPYC).", "Our DFT code, PBEsol+U relaxation, 2 runs (128 atoms, spin-polarised): 63 s (40 k-points, 2 steps) and 67 s (12 k-points, 15 steps) on 16 vCPUs (AMD EPYC).", "Our DFT code, PBEsol+U single point with band energies, 2 runs (128 atoms, 40 k-points, spin-polarised): 42 s (bands at 10 k-points) and 86 s (bands at 46 k-points) on 16 vCPUs (AMD EPYC).", "Our DFT code, PBEsol+U DFPT permittivity and Born charges with their ground state (128 atoms, 24 k-points, further k-points of its own for the field's response, spin-polarised): 3.1 min on 16 vCPUs (AMD EPYC).", "phonopy, phonon spectrum and thermal properties from given force constants (64 atoms): 30 s on 4 vCPUs (AMD EPYC).", "phonopy, phonon density of states from given force constants (64 atoms): 8 s on 4 vCPUs (AMD EPYC).", "phonopy, phonon dispersion from given force constants (64 atoms): 4 s on 4 vCPUs (AMD EPYC).", "Together these used 336 vCPU-hours."]}}